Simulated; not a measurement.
{"film": "amorphous In–Ga–Zn oxide (In:Ga:Zn = 2:1:1)", "defect": "one added H", "method": "Plane-wave PAW DFT in VASP 6.6.1, with the potentials In_d, Ga_d_GW, Zn, O and H, at 450 eV, in a periodic amorphous cell of about 72 metal atoms, made self-consistent at the one k-point (¼, ¼, ¼). Each run begins with a rough one in PBEsol, which in a charged cell gives a BRMIX warning, as it starts from neutral atoms. Every run is a single point at a structure that r²SCAN relaxed in our DFT code, in a cell that a learned potential had quenched. A defect's structure is a minimum from a search about one site. It needn't be the lowest there, nor its charge the stable one. The cell has one defect for about 100 O, and a uniform background cancels any charge. Its O are matched to the perfect film's by the least movement, which also names any vacant site, and a distance from the defect is from the nearest of that site and its H. r²SCAN and LAK are meta-GGAs, and HSE06 is a screened hybrid. A quadrupole coupling, as NMR sees it, is C_Q = eQV_zz/h, where V_zz is the largest principal value in size of the electric field gradient at the nucleus, with the atoms at rest and no spin. η is that tensor's asymmetry, from 0 to 1, and near 1 the sign of C_Q means little. Q is 2.85783 for ²H, −25.58 for ¹⁷O, 772 for ¹¹⁵In, 107 for ⁷¹Ga and 122 for ⁶⁷Zn, in mb (Pyykkö, Mol. Phys. 116, 1328, 2018), the last good to 8%. The cores are frozen, so their polarisation is left out. The atoms described are any H, any hydroxyl's O, the nearest metal to any H on metal and, where electrons are trapped, the nearby metal or pair of metals whose spheres gain most s electrons in r²SCAN. Beside an H, those must also match the metals that hold the electrons in our DFT code. If that leaves no O or no metal, the most changed one is added, which is that within 4 Å whose 1s level the defect moves most, up or down. In, Ga and Zn count as bonded to O within 2.65, 2.35 and 2.5 Å, and to H within 2.45, 2.2 and 2.25, and H to O within 1.3.", "film's_making": "The film is modelled by 8 cubic, periodic and stoichiometric cells of 171 atoms, with no surface and no hydrogen of their own. A learned potential cooled each from a melt, at 10 K/ps from 1,900 to 700 K, at no pressure. r²SCAN relaxed the cells to zero pressure, though a cube keeps a shear stress of about 1 GPa, and aged them: it put a vacancy (neutral, and +2) or a proton at each O, or a hydride beside each metal atom, relaxed, undid that and relaxed again, and kept any form that was over 0.04 eV lower with no O–O or metal–metal bond. A wider search can still find lower ones. A sputtered or ALD film isn't made so, and its structure may differ.", "known_errors": "Against PySCF's r²SCAN with all electrons in 11 small molecules, the gradients at In, Ga and Zn were on average 10 to 12% too small with the usual potentials, and 2 to 4% with semicore ones, which free the next s and p shells. With either they were about 4% too small at O, and 3% too large at H. In four cells of amorphous InGaZnO₄, semicore potentials raised In's by 10%, Ga's by 9% and Zn's by 4%. No value here is corrected for that. In five defects' cells with the usual potentials, a cutoff of 600 eV or four k-points moved an element's in r²SCAN by under 1% on average. No larger cell was tried, and no second code has repeated a film.", "lab_check": "Against seven measured couplings of Zn, Ga and O in crystalline oxides and hydroxides, r²SCAN's median miss was 20%, which misses our bar of 15%, LAK's 20% and HSE06's 18%. r²SCAN's were 20 to 26% too small at three Ga, 43% at the one Zn, and up to 17% too large at three O. With semicore potentials, which we tried afterwards, its median miss was 18%. We found none at In or H, or in a film.", "series": "Quadrupole couplings: added H atoms in amorphous In–Ga–Zn oxide (In:Ga:Zn = 2:1:1)", "cell": {"name": "cell 4, site 159", "atoms_with_no_defect": "In36 Ga18 Zn18 O99", "side_Å": 13.0, "film's_density_g/cm³": 6.1}, "charge": "+1", "hydrogen_is": "a hydroxyl", "atoms_within_4_Å_of_the_defect_or_described_below,_by_their_numbers_in_this_cell,_xyz_in_Å": "H 171: 0.00 0.00 0.00; O 138: -0.02 0.40 0.90; O 83: 0.13 -0.69 -1.58; Zn 67: 0.79 -0.88 2.19; In 20: -1.90 1.18 1.22; In 34: 2.03 -1.30 -0.99; Ga 49: 0.26 0.96 -2.48; O 159: -2.71 -0.64 0.02; O 152: 1.07 2.20 -1.38; O 166: 2.51 -0.85 0.99; O 93: 0.11 -2.55 1.43; In 17: -1.69 -2.52 0.49; In 4: -2.17 -0.91 -2.23; O 142: -1.63 1.07 -2.77; Zn 59: 3.06 0.90 1.41; O 86: -0.66 2.89 2.04; In 14: 0.84 3.54 0.55; O 111: 3.22 0.13 -1.89; O 103: 2.19 2.51 1.89; O 140: -3.08 2.43 0.13; O 153: -2.17 -2.98 -1.45", "nuclei": [{"nucleus": "²H of atom 171", "is": "a hydroxyl's H", "neighbours_(and_how_many_O_each_metal_has)": "nearest O at 0.985 and 1.73 Å; its O has Zn at 1.98 Å (5 O), In at 2.06 Å (5 O)", "C_Q_MHz": {"r²SCAN": 0.225, "LAK": 0.224, "HSE06": 0.226}, "η": {"r²SCAN": 0.1, "LAK": 0.1, "HSE06": 0.1}}, {"nucleus": "¹⁷O of atom 138", "is": "a hydroxyl's O", "neighbours_(and_how_many_O_each_metal_has)": "Zn at 1.98 Å (5 O), In at 2.06 Å (5 O); H at 0.985 Å", "from_the_defect_Å": 0.98, "in_the_perfect_film": "Zn at 1.97 Å (5 O), In at 2.10 Å (5 O), In at 2.21 Å (5 O), In at 2.48 Å (5 O)", "moved_from_there_Å": 0.76, "in_the_perfect_film_in_r²SCAN": {"C_Q_MHz": -2.61, "η": 0.61}, "C_Q_MHz": {"r²SCAN": 5.47, "LAK": 5.38, "HSE06": 5.62}, "η": {"r²SCAN": 0.84, "LAK": 0.98, "HSE06": 0.8}}, {"nucleus": "¹¹⁵In of atom 17", "is": "the most changed metal within 4 Å", "neighbours": "O at 2.03, 2.05, 2.07, 2.19 and 2.52 Å; nearest metal Ga at 3.07 Å", "from_the_defect_Å": 3.07, "in_the_perfect_film": "O at 2.10, 2.11, 2.11, 2.16 and 2.21 Å; nearest metal Zn at 3.07 Å", "moved_from_there_Å": 0.47, "in_the_perfect_film_in_r²SCAN": {"C_Q_MHz": -195, "η": 0.12}, "C_Q_MHz": {"r²SCAN": 366, "LAK": 361, "HSE06": 385}, "η": {"r²SCAN": 0.59, "LAK": 0.6, "HSE06": 0.59}}], "other_atoms_within_4_Å": {"columns": "the atom (and its neighbours), its distance from the defect in Å, C_Q in MHz in the perfect film in r²SCAN, the same here in r²SCAN, LAK and HSE06, and η here in r²SCAN", "rows": ["O 83 (In2Ga) 1.73 5.28 4.44 4.13 4.70 0.48", "Zn 67 (5 O) 2.49 21.5 13.7 14.0 13.6 0.56", "In 20 (5 O) 2.54 -194 -204 -202 -216 0.73", "In 34 (4 O, was 5 O) 2.61 -297 232 230 241 0.72", "Ga 49 (4 O) 2.67 14.4 14.4 14.4 14.9 0.82", "O 159 (In4) 2.78 -2.42 -1.97 -1.92 -2.07 0.80", "O 152 (In2Ga) 2.81 5.41 5.76 5.42 6.01 0.54", "O 166 (In2Zn2) 2.83 -1.99 -2.48 -2.26 -2.67 0.68", "O 93 (InGaZn) 2.92 3.64 3.94 3.61 4.19 0.51", "In 4 (6 O) 3.24 -84 106 104 111 0.98", "O 142 (In2GaZn) 3.39 2.55 3.21 3.04 3.38 0.38", "Zn 59 (4 O) 3.48 -23.8 -24.5 -24.7 -25.7 0.86", "O 86 (In4) 3.60 2.76 -2.42 -2.25 2.58 0.95", "In 14 (6 O) 3.68 304 296 294 310 0.76", "O 111 (In2Ga) 3.74 5.54 5.57 5.10 5.86 0.17", "O 103 (In2Zn2) 3.83 1.58 1.76 1.54 1.93 0.49", "O 140 (InGaZn) 3.92 5.97 5.74 5.32 6.03 0.45", "O 153 (In4) 3.96 2.48 -1.78 -1.60 -1.94 0.86"]}, "run_times": ["r²SCAN ground state, with core levels and field gradients, in VASP, 2 runs (171 to 172 atoms): 772 to 796 s each on 16 vCPUs (AMD EPYC).", "LAK ground state, with core levels and field gradients, in VASP (172 atoms): 849 s on 16 vCPUs (Intel Xeon).", "HSE06 ground state, with core levels and field gradients, in VASP (172 atoms): 3,756 s on 16 vCPUs (AMD EPYC)."]}